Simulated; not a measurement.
{"formula": "CrNb4C2S4", "space_group": "P2/m", "property": "relaxed structure and formation energy", "method": {"name": "r²SCAN", "program": "dft", "known_error": "On magnetic metals in our tests, it missed measured formation enthalpies by 0.08 eV per atom and volumes by 2% on average. Its competing phases and elements may have used any of our builds. Put on one zero, their energies agreed within 0.13 meV per atom in nine of ten, but about one magnetic run in fifty ended in another state."}, "notes": ["A learned potential took the relaxation's first steps, and DFT finished it. No distortion of lower symmetry was looked for, except any that an order of spins or orbitals brings, so the crystal may be unstable against one.", "The hull is built from a list of measured and predicted phases of these elements, in the same method. Most of those were relaxed by a learned potential and then loosely by DFT, which in a few left the potential's cell as it was.", "In our tests the cohesive energies of 22 transition metals missed by 0.4 eV per atom on average, and a compound carries its elements' errors in proportion.", "The states at the Fermi level are averaged over about 0.1 eV.", "A label such as Nb1 counts that element's sites, in the structure's order.", "Our list of phases has no other structure of this formula, so none was compared.", "The relaxed crystal is itself among the listed phases, one from the Materials Project.", "r²SCAN can give a metal moments that are too large, or that the real one lacks, and can choose the wrong order."], "structure": {"cell": {"a": 5.77, "b": 3.336, "c": 8.788, "beta": 102.08}, "sites": [["Cr", "1a", 0, 0, 0], ["Nb", "2m", 0.1188, 0, 0.371], ["Nb", "2n", 0.3688, 0.5, 0.6311], ["C", "1f", 0, 0.5, 0.5], ["C", "1g", 0.5, 0, 0.5], ["S", "2m", 0.2717, 0, 0.826], ["S", "2n", 0.2305, 0.5, 0.171]], "relaxed_in": "r²SCAN", "before_relaxation": {"source": "a calculated one from the Materials Project", "space_group": "P2/m", "cell": {"a": 5.781, "b": 3.341, "c": 8.754, "beta": 102.27}, "sites": [["Cr", "1a", 0, 0, 0], ["Nb", "2m", 0.1184, 0, 0.3671], ["Nb", "2n", 0.3711, 0.5, 0.6334], ["C", "1f", 0, 0.5, 0.5], ["C", "1g", 0.5, 0, 0.5], ["S", "2m", 0.2752, 0, 0.8311], ["S", "2n", 0.2271, 0.5, 0.1635]]}}, "values": {"formation_energy_eV_per_atom": -1.029, "energy_above_hull_meV_per_atom": 15, "cohesive_energy_eV_per_atom": 6.14, "band_gap_eV": 0.0, "states_at_fermi_level_per_eV_per_atom": 0.37, "unenhanced_sommerfeld_coefficient_mJ_per_K2_per_mol_of_atoms": 0.87, "density_g_per_cm3": 5.78, "volume_Å3_per_atom": 15.04, "magnetic_order": "antiferromagnetic", "kind_of_order_is_decided_in_this_method": true, "net_moment_μB_per_formula_unit": 0.0, "dimensions_of_bonding": 3, "is_polar": false, "nearest_neighbours_Å": {"Nb–C": 2.2, "Cr–S": 2.41}, "neighbours": {"Cr": "6 S (2 at 2.41 and 4 at 2.44 Å) [CrS₆ octahedron, angles 86 to 94°]", "Nb1 and Nb2": "3 C at 2.20 to 2.25 Å, 3 S at 2.54 to 2.60 Å and 3 Nb at 2.88 to 3.01 Å [NbC₃S₃ octahedron, angles 80 to 98°]", "C1": "6 Nb at 2.20 Å", "C2": "6 Nb at 2.25 Å", "S1": "1 Cr at 2.41 Å and 3 Nb at 2.54 Å", "S2": "2 Cr at 2.44 Å and 3 Nb (1 at 2.59 and 2 at 2.60 Å)"}, "shortest_distances_of_other_pairs_Å": {"Cr–Nb": 3.19, "Cr–Cr": 3.34}, "lowest_mixture_of_other_formulas": [{"formula": "CrNb3S6", "space_group": "P6_322", "share_of_atoms": 0.519, "formation_energy_eV_per_atom": -1.316, "structure_is_from": "the Materials Project"}, {"formula": "Nb6C5", "space_group": "P3_112", "share_of_atoms": 0.381, "formation_energy_eV_per_atom": -0.702, "structure_is_by_analogy": true}, {"formula": "Cr3S4", "space_group": "C2/m", "share_of_atoms": 0.091, "formation_energy_eV_per_atom": -1.019, "structure_is_from": "the Materials Project"}, {"formula": "C", "share_of_atoms": 0.009}], "energy_above_that_mixture_meV_per_atom": 15}, "notes_on_the_results": {"notes": ["Through its 6 S, Cr shares faces with 2 Nb, edges with 2 Cr, and corners with 12 Nb. Through its 3 C and 3 S, Nb1 shares a face with 1 Cr, edges with 9 Nb, and corners with 2 Cr and 3 Nb (Nb–C–Nb 180°). Through its 3 C and 3 S, Nb2 shares edges with 9 Nb, and corners with 4 Cr and 3 Nb (Nb–C–Nb 180°).", "The formation energy is relative to antiferromagnetic bcc Cr, bcc Nb, graphite and orthorhombic S₈."]}, "run_times": {"relaxation_and_ground_state": ["The learned potential PET-OMat, first guess at the structure, which DFT may not use (11 atoms): 8 s on 4 vCPUs (AMD EPYC).", "r²SCAN single point, 2 runs (11 atoms): 11 s (60 k-points, spin-polarised) and 16 s (294 k-points, light settings) on 4 vCPUs (AMD EPYC).", "r²SCAN single point, 14 runs (spin-polarised): from 8 s (22 atoms, 144 k-points, light settings) to 37 s (22 atoms, 280 k-points) on 16 vCPUs (AMD EPYC), summing to 4.2 min.", "r²SCAN relaxation, 4 runs (spin-polarised): from 22 s (11 atoms, 252 k-points, 6 steps) to 59 s (22 atoms, 280 k-points, 4 steps) on 16 vCPUs (AMD EPYC), summing to 2.6 min.", "r²SCAN single point with band energies (22 atoms, 280 k-points, bands at 217 k-points, spin-polarised): 60 s on 16 vCPUs (AMD EPYC).", "Together these used 2.1 vCPU-hours."]}}